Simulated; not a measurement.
{"formula": "Ca2(O2)F5", "space_group": "Cmmm", "property": "effective masses", "method": {"name": "r²SCAN without spin–orbit coupling or phonons, as the bare bands' conductivity masses, averaged over each edge's carriers at 300 K", "program": "The DFT code and BoltzTraP2 26.3.1"}, "notes": ["A carrier's mass is the harmonic mean over directions.", "The distance to the next band is the least at one k-point, among the states within 0.1 eV of the edge.", "A density-of-states mass is that of one band with both spins which would hold as many carriers.", "The moments are held in their order, which a real crystal may have lost at 300 K. Another order, even of nearly the same energy, can halve or double a heavy mass.", "Values are capped at 50 mₑ. A heavier mass is only rough, and the interpolation's noise can make it far too light.", "Coordinates of k are in the reciprocal axes of the conventional cell.", "The remaining notes are on the crystal's structure and ground state.", "Where the moments lie on non-metals, the gap in r²SCAN can be far narrower than a hybrid functional's.", "r²SCAN can choose the wrong magnetic order, or give one to a crystal that really has none."], "caution": "Some of these results are doubtful; see the notes after them.", "structure": {"cell": {"a": 4.265, "b": 14.486, "c": 4.505}, "sites": [["Ca", "4i", 0, 0.1493, 0], ["O", "4j", 0, 0.4604, 0.5], ["F", "2a", 0, 0, 0], ["F", "4i", 0, 0.3107, 0], ["F", "4j", 0, 0.1232, 0.5]], "relaxed_in": "r²SCAN", "starting_structure": "a calculated one from the Alexandria database"}, "values": {"electron_mass_mₑ": 5.5, "electron_masses_by_direction_mₑ": {"along a": 1.9, "along b": "over 50", "along c": "over 50"}, "electron_density_of_states_mass_mₑ": 9.1, "effective_density_of_conduction_states_at_300_K_per_cm3": 6.9e+20, "conduction_bottom_at": "near k = (0.53, 0.11, 0)", "distance_to_the_next_conduction_band_of_its_spin_eV": "over 5", "distance_to_the_conduction_bottom_of_the_other_spin_eV": 0.97, "hole_mass_mₑ": 12, "hole_masses_by_direction_mₑ": {"along c": 3.9, "along b": "over 50", "along a": "over 50"}, "hole_density_of_states_mass_mₑ": 14, "effective_density_of_valence_states_at_300_K_per_cm3": 1.3e+21, "valence_top_at": "zone-boundary point k = (0, 1, 0.5)", "distance_to_the_next_valence_band_of_its_spin_eV": 0.35, "distance_to_the_valence_top_of_the_other_spin_eV": 0.07}, "ground_state": {"method": "r²SCAN", "program": "dft", "energy_above_hull_meV_per_atom": 118, "magnetic_order": "ferromagnetic", "kind_of_order_is_decided_in_this_method": false}, "notes_on_the_results": {"notes": ["Electrons, whose edge lies at a point near k = (0.53, 0.11, 0): 1.88 mₑ along a, 200 along b and 200 along c, with a harmonic mean of 5.53. Their density-of-states mass, that of one band with both spins which would hold as many carriers as all their valleys do, is 9.11 mₑ. At the edge's own wavevector, the next band of its spin lies 9.45 eV higher. Among the states within 0.1 eV of the edge, that vertical distance falls to about 8.65 eV. The other spin's edge lies about 0.97 eV higher.", "Holes, whose edge lies at the zone-boundary point k = (0, 1, 0.5): 3.91 mₑ along c, 450 along b and 3400 along a, with a harmonic mean of 11.6. Their density-of-states mass, that of one band with both spins which would hold as many carriers as all their valleys do, is 13.8 mₑ. At the edge's own wavevector, the next band of its spin lies 0.49 eV lower. Among the states within 0.1 eV of the edge, that vertical distance falls to about 0.35 eV. The other spin's edge lies about 0.07 eV lower.", "HSE06 puts the conduction bottom at zone-boundary point k = (0.5, 0.5, 0), so the electrons' masses may differ from these.", "The gap of these bands, 0.18 eV, is well under HSE06's, 1.27, so their edges may be other states than the real ones, or have other shapes.", "The remaining notes are on the crystal's structure and ground state.", "The magnetic order is undecided, since the lowest states are too close to rank with confidence."], "on_the_method": {"known_error": "We have no test on magnets or on bands as narrow as its electrons' and holes', whose masses depend strongly on the functional, and whose real carriers often hop as small polarons."}}, "run_times": {"this_property": ["r²SCAN single point with band energies, 4 runs (9 atoms, 288 k-points, spin-polarised): from 8 s (bands at 84 k-points) to 33 s (bands at 320 k-points) on 16 vCPUs, summing to 77 s.", "r²SCAN single point with band energies (9 atoms, 288 k-points, bands at 2 k-points, spin-polarised): 40 s on 4 vCPUs (AMD EPYC).", "BoltzTraP2, band interpolation and Boltzmann transport (9 atoms, 5 bands, 307 irreducible k-points): 4 s on 4 vCPUs (AMD EPYC).", "Together these used 23 vCPU-minutes."]}}